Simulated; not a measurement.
{"material": "amorphous Lu₀.₈Ti₀.₂O₁.₆ on Si", "family": "amorphous insulators on silicon, germanium and other cubic channels", "design": {"channel": "Si", "host": "Lu", "guest": "Ti", "share": 0.2, "nitrogen": 0}, "what": "one periodic stack of amorphous Lu₀.₈Ti₀.₂O₁.₆ and Si(001), with two interfaces", "formula": "Lu36Ti9O88Si88", "method": "A stack is periodic, with two abrupt interfaces on Si(001), and has no native oxide, interlayer, hydrogen or fixed charge. The insulator has just enough extra anions to take the electrons of the faces' cut bonds. The insulator was melted and quenched between the faces by the learned potential PET-MAD, with every mass set to 25 u, under restraints that keep the channel whole, its back bonds free of anions, the anions apart and the film unpolarised. Then r²SCAN relaxed it for up to about eight steps at one k-point, with the channel's inner planes held, and lined up the two sides by the potentials at their atoms. The insulator's edges are medians over 6 cells of the glass alone, which PET-MAD quenched and r²SCAN relaxed. They are from PBE0 with 1/ε∞ of exact exchange, in one snapshot of PET-MAD's zero-point and 300 K vibrations. The channel's edges are HSE06's at r²SCAN's lattice, with the valence edge raised as spin–orbit coupling raises r²SCAN's. The code is our DFT code, but for the channel's lattice and spin–orbit shift and the glass's ε∞, which are VASP's.", "check_against_measurements": {"summary": "This method failed its check, against internal photoemission from one group on 12 channels and photoemission from seven groups on silicon. Between channels, a change in the insulator's conduction edge over the channel's valence edge was 0.68 eV off (root mean square), where 0.5 was allowed and predicting no change gives 0.70. A change of insulator was 0.69 eV off for electrons, against 0.64, and 0.87 for holes, against 0.92. Without silica, both were about twice as far off as predicting no change. Against internal photoemission, the conduction edges of insulators other than silica lay 0.5 eV too low on silicon, on average, and 0.5 eV too high on germanium. Barriers for holes were 0.7 eV too high on average, and Al₂O₃'s and HfO₂'s on silicon 0.9 to 2.3 eV too high. Nine of the alloy channels weren't compared, SiGe among them. The channel's gap, which the barrier for electrons subtracts, is unchecked, as are the density, the permittivity and the bonds.", "properties": {}}, "caveats": ["The potential feels no long-range field, and it sets where the ions near the interface end up, and so the interface's dipole. Melting eight pairs again in r²SCAN moved their mean barriers by up to 0.7 eV, and the standard errors leave that out.", "A stack has a gap if r²SCAN gives it over 0.3 eV at its one k-point. The others are averaged in, and the mean is unsound if they are the majority.", "By our own rule, a cell is partly crystallised if its cations' strongest Bragg peak is over half a perfect crystal's. Glassy ones have 0.15 to 0.4 of it, and some lie between.", "The hybrid's gaps of these glasses can miss those of real films by about 2 eV either way. Silica's is 9.9 eV against a measured 8.9 (Afanas'ev and Stesmans, 2000)."], "against_photoemission": "This very pair wasn't compared. In the check's Lu₂O₃ on Si, the insulator's conduction edge over the channel's valence edge is 0.32 eV below one group's measured value, and the barrier for holes is 0.57 eV above what follows from that group's gap of the insulator. This design may miss by another amount.", "this_stack": {"electron_barrier_ev": 1.16, "hole_barrier_ev": 3.295, "r2scan_gap_at_one_k_point_ev": 1.057}, "mean_of_all_stacks": {"electron_barrier_ev": 1.556, "hole_barrier_ev": 2.899, "percent_with_a_gap": 90.0}, "partly_crystallised": false, "strongest_bragg_peak_of_the_cations": 0.242, "mean_atom_of_the_channel_faces": {"bonds_to_insulator_anions": 2.0, "bonds_to_insulator_cations": 0.0, "bonds_along_the_face": 0.0, "share_with_under_four_bonds": 0.0}, "largest_force_left_ev_angstrom": 0.114, "quench_ps": 14.7, "structure_from_learned_potential": {"lattice_angstrom": [[10.88, 0.0, 0.0], [0.0, 10.88, 0.0], [0.0, 0.0, 31.509]], "sites_fractional": [["Si", 0.0167, 0.016, 0.4325], ["Si", 0.2276, 0.2288, 0.4303], ["Si", 0.0175, 0.523, 0.4321], ["Si", 0.2223, 0.7341, 0.4332], ["Si", 0.5273, 0.0174, 0.432], ["Si", 0.7227, 0.2358, 0.4271], ["Si", 0.5119, 0.5139, 0.4343], ["Si", 0.7218, 0.7196, 0.4319], ["Si", 0.1224, 0.3761, 0.3893], ["Si", 0.3757, 0.1207, 0.3901], ["Si", 0.12, 0.8738, 0.3883], ["Si", 0.3699, 0.625, 0.3915], ["Si", 0.6138, 0.3766, 0.3866], ["Si", 0.8754, 0.1265, 0.3892], ["Si", 0.6247, 0.8699, 0.3888], ["Si", 0.8714, 0.6228, 0.3889], ["Si", 0.9982, 0.251, 0.3455], ["Si", 0.2496, 0.9974, 0.346], ["Si", 0.9956, 0.7493, 0.3454], ["Si", 0.251, 0.4995, 0.3463], ["Si", 0.4937, 0.248, 0.3448], ["Si", 0.7517, 0.9972, 0.3461], ["Si", 0.495, 0.7486, 0.3463], ["Si", 0.7484, 0.4968, 0.3453], ["Si", 0.125, 0.125, 0.3021], ["Si", 0.375, 0.375, 0.3021], ["Si", 0.125, 0.625, 0.3021], ["Si", 0.375, 0.875, 0.3021], ["Si", 0.625, 0.125, 0.3021], ["Si", 0.875, 0.375, 0.3021], ["Si", 0.625, 0.625, 0.3021], ["Si", 0.875, 0.875, 0.3021], ["Si", 0.0, 0.0, 0.259], ["Si", 0.25, 0.25, 0.259], ["Si", 0.0, 0.5, 0.259], ["Si", 0.25, 0.75, 0.259], ["Si", 0.5, 0.0, 0.259], ["Si", 0.75, 0.25, 0.259], ["Si", 0.5, 0.5, 0.259], ["Si", 0.75, 0.75, 0.259], ["Si", 0.125, 0.375, 0.2158], ["Si", 0.375, 0.125, 0.2158], ["Si", 0.125, 0.875, 0.2158], ["Si", 0.375, 0.625, 0.2158], ["Si", 0.625, 0.375, 0.2158], ["Si", 0.875, 0.125, 0.2158], ["Si", 0.625, 0.875, 0.2158], ["Si", 0.875, 0.625, 0.2158], ["Si", 0.0, 0.25, 0.1726], ["Si", 0.25, 0.0, 0.1726], ["Si", 0.0, 0.75, 0.1726], ["Si", 0.25, 0.5, 0.1726], ["Si", 0.5, 0.25, 0.1726], ["Si", 0.75, 0.0, 0.1726], ["Si", 0.5, 0.75, 0.1726], ["Si", 0.75, 0.5, 0.1726], ["Si", 0.125, 0.125, 0.1295], ["Si", 0.375, 0.375, 0.1295], ["Si", 0.125, 0.625, 0.1295], ["Si", 0.375, 0.875, 0.1295], ["Si", 0.625, 0.125, 0.1295], ["Si", 0.875, 0.375, 0.1295], ["Si", 0.625, 0.625, 0.1295], ["Si", 0.875, 0.875, 0.1295], ["Si", 0.0058, 0.9939, 0.0843], ["Si", 0.2517, 0.2522, 0.0861], ["Si", 0.997, 0.5003, 0.0848], ["Si", 0.2479, 0.7571, 0.0836], ["Si", 0.4999, 0.9968, 0.0869], ["Si", 0.7544, 0.2505, 0.0873], ["Si", 0.4973, 0.4999, 0.087], ["Si", 0.7571, 0.7463, 0.0855], ["Si", 0.1286, 0.3799, 0.0428], ["Si", 0.3805, 0.1269, 0.0439], ["Si", 0.1292, 0.8796, 0.0332], ["Si", 0.3766, 0.6281, 0.0436], ["Si", 0.6261, 0.3748, 0.0458], ["Si", 0.8829, 0.1271, 0.045], ["Si", 0.6306, 0.8738, 0.0454], ["Si", 0.8761, 0.6222, 0.0375], ["Si", 0.0197, 0.238, 0.0009], ["Si", 0.2435, 0.0445, 0.9933], ["Si", 0.027, 0.7173, 0.9921], ["Si", 0.2427, 0.5174, 0.9992], ["Si", 0.5303, 0.2282, 0.0022], ["Si", 0.7381, 0.02, 0.0049], ["Si", 0.521, 0.7356, 0.0023], ["Si", 0.7158, 0.5154, 0.9987], ["O", 0.4047, 0.1828, 0.8269], ["Lu", 0.5432, 0.8646, 0.6113], ["O", 0.3999, 0.3548, 0.8808], ["O", 0.2269, 0.2607, 0.645], ["O", 0.1208, 0.7333, 0.7179], ["O", 0.3175, 0.0546, 0.9474], ["O", 0.0077, 0.1844, 0.797], ["Lu", 0.7555, 0.6644, 0.7238], ["Lu", 0.7463, 0.5167, 0.8471], ["O", 0.8927, 0.3911, 0.8711], ["Lu", 0.3196, 0.3544, 0.8115], ["Lu", 0.1594, 0.1113, 0.762], ["Ti", 0.5085, 0.8643, 0.7435], ["O", 0.7618, 0.3041, 0.4693], ["O", 0.1185, 0.629, 0.4509], ["Lu", 0.8465, 0.0748, 0.6108], ["Lu", 0.5248, 0.471, 0.9232], ["Ti", 0.7126, 0.0404, 0.8518], ["O", 0.86, 0.8129, 0.7522], ["O", 0.7217, 0.4417, 0.9537], ["Lu", 0.0768, 0.1318, 0.6625], ["O", 0.9548, 0.4704, 0.5639], ["Lu", 0.127, 0.8786, 0.5882], ["O", 0.2114, 0.0332, 0.5411], ["O", 0.9595, 0.7704, 0.5554], ["O", 0.6293, 0.1245, 0.4403], ["Lu", 0.6146, 0.1854, 0.5647], ["O", 0.6219, 0.6129, 0.445], ["O", 0.1176, 0.5057, 0.8911], ["O", 0.4745, 0.022, 0.5797], ["Ti", 0.6906, 0.3785, 0.7401], ["O", 0.6132, 0.7759, 0.7119], ["O", 0.8974, 0.7071, 0.6761], ["Ti", 0.4757, 0.5525, 0.7661], ["O", 0.9682, 0.929, 0.6252], ["O", 0.6189, 0.2311, 0.7296], ["Lu", 0.032, 0.0719, 0.8537], ["O", 0.9809, 0.6582, 0.8083], ["Lu", 0.318, 0.1455, 0.5954], ["O", 0.3088, 0.4544, 0.9585], ["O", 0.6362, 0.1249, 0.9872], ["O", 0.2549, 0.279, 0.4786], ["Lu", 0.4979, 0.1301, 0.7698], ["Lu", 0.9538, 0.8881, 0.6997], ["O", 0.6592, 0.9032, 0.8854], ["Ti", 0.5362, 0.2424, 0.8596], ["Lu", 0.8003, 0.284, 0.9187], ["O", 0.4623, 0.7069, 0.7874], ["O", 0.1389, 0.2396, 0.8817], ["O", 0.2001, 0.2737, 0.5577], ["Lu", 0.3533, 0.4117, 0.5316], ["O", 0.7635, 0.0524, 0.5508], ["O", 0.217, 0.5147, 0.6543], ["Ti", 0.1461, 0.1741, 0.5148], ["O", 0.9796, 0.4978, 0.6448], ["O", 0.8375, 0.6985, 0.869], ["O", 0.5082, 0.4263, 0.8007], ["O", 0.3368, 0.8789, 0.7458], ["Lu", 0.059, 0.6933, 0.8755], ["Lu", 0.5733, 0.7657, 0.8446], ["O", 0.9633, 0.2402, 0.6175], ["O", 0.8105, 0.3824, 0.702], ["Lu", 0.8361, 0.894, 0.518], ["O", 0.4791, 0.2847, 0.958], ["O", 0.4434, 0.2692, 0.5632], ["O", 0.1403, 0.736, 0.6355], ["O", 0.2172, 0.0025, 0.6321], ["Lu", 0.827, 0.752, 0.6135], ["O", 0.2011, 0.53, 0.5592], ["O", 0.9905, 0.1923, 0.5215], ["O", 0.7882, 0.4117, 0.7856], ["Lu", 0.3155, 0.6403, 0.6085], ["Ti", 0.0704, 0.6078, 0.6742], ["O", 0.1802, 0.004, 0.8166], ["O", 0.2074, 0.7045, 0.8301], ["O", 0.5201, 0.0096, 0.7129], ["Lu", 0.6366, 0.5613, 0.5631], ["O", 0.7159, 0.3681, 0.5616], ["Lu", 0.2525, 0.857, 0.6835], ["O", 0.8743, 0.0699, 0.6867], ["Lu", 0.1084, 0.3953, 0.6044], ["Lu", 0.4775, 0.956, 0.9201], ["O", 0.802, 0.9573, 0.9653], ["Lu", 0.3041, 0.8598, 0.8156], ["Lu", 0.8726, 0.3452, 0.5194], ["O", 0.966, 0.9593, 0.4758], ["O", 0.1413, 0.1569, 0.9825], ["Ti", 0.0601, 0.3828, 0.8634], ["O", 0.5837, 0.5992, 0.8772], ["O", 0.3172, 0.2381, 0.7528], ["O", 0.472, 0.8099, 0.9622], ["O", 0.1403, 0.6197, 0.9848], ["O", 0.8355, 0.1093, 0.8831], ["O", 0.6053, 0.6164, 0.9839], ["O", 0.5744, 0.1194, 0.8938], ["Lu", 0.1439, 0.6168, 0.7735], ["O", 0.9681, 0.4803, 0.4788], ["O", 0.7339, 0.5724, 0.6199], ["Lu", 0.2873, 0.2729, 0.93], ["O", 0.1283, 0.1176, 0.448], ["O", 0.6467, 0.3626, 0.8801], ["O", 0.6916, 0.1978, 0.6281], ["O", 0.7732, 0.7671, 0.4762], ["O", 0.3006, 0.7955, 0.568], ["O", 0.268, 0.8006, 0.4753], ["Lu", 0.3563, 0.9114, 0.5193], ["Lu", 0.8514, 0.8607, 0.9111], ["O", 0.9503, 0.2867, 0.9595], ["O", 0.0845, 0.2488, 0.7164], ["Ti", 0.8535, 0.7684, 0.8091], ["O", 0.4161, 0.8589, 0.8688], ["O", 0.5505, 0.9377, 0.7942], ["O", 0.4907, 0.9697, 0.4779], ["O", 0.0729, 0.4945, 0.7243], ["O", 0.4065, 0.7763, 0.6499], ["O", 0.1197, 0.416, 0.8073], ["O", 0.8223, 0.9348, 0.8258], ["O", 0.7165, 0.6709, 0.7972], ["O", 0.4539, 0.5408, 0.5742], ["O", 0.4593, 0.4646, 0.4785], ["O", 0.318, 0.5034, 0.7546], ["Lu", 0.2329, 0.3711, 0.7037], ["O", 0.645, 0.1685, 0.8179], ["Lu", 0.9697, 0.347, 0.7596], ["O", 0.1163, 0.9921, 0.7112], ["Lu", 0.8164, 0.3933, 0.6276], ["Lu", 0.0449, 0.6027, 0.5282], ["O", 0.6009, 0.5207, 0.7266], ["O", 0.711, 0.9269, 0.6381], ["Lu", 0.6816, 0.089, 0.6846], ["O", 0.9754, 0.7392, 0.9449], ["O", 0.0205, 0.8901, 0.8789], ["O", 0.6673, 0.7621, 0.5696]]}, "structure_after_r2scan": {"lattice_angstrom": [[10.88, 0.0, 0.0], [0.0, 10.88, 0.0], [0.0, 0.0, 31.509]], "sites_fractional": [["Si", 0.0126, 0.0156, 0.4332], ["Si", 0.2271, 0.2274, 0.4303], ["Si", 0.0173, 0.5199, 0.4309], ["Si", 0.2187, 0.7338, 0.4324], ["Si", 0.5274, 0.0117, 0.4316], ["Si", 0.7186, 0.2341, 0.4286], ["Si", 0.5105, 0.5135, 0.4336], ["Si", 0.7247, 0.7144, 0.4313], ["Si", 0.1234, 0.374, 0.389], ["Si", 0.3753, 0.1181, 0.3908], ["Si", 0.1166, 0.8745, 0.3886], ["Si", 0.3686, 0.6256, 0.3918], ["Si", 0.6131, 0.3751, 0.3872], ["Si", 0.8736, 0.1283, 0.3904], ["Si", 0.6275, 0.8676, 0.389], ["Si", 0.8717, 0.6192, 0.3879], ["Si", 0.9972, 0.2496, 0.3455], ["Si", 0.2483, 0.9968, 0.346], ["Si", 0.995, 0.7484, 0.345], ["Si", 0.2511, 0.4997, 0.346], ["Si", 0.4933, 0.2467, 0.345], ["Si", 0.752, 0.9977, 0.3462], ["Si", 0.4956, 0.7481, 0.3463], ["Si", 0.7466, 0.4946, 0.3449], ["Si", 0.125, 0.125, 0.3021], ["Si", 0.375, 0.375, 0.3021], ["Si", 0.125, 0.625, 0.3021], ["Si", 0.375, 0.875, 0.3021], ["Si", 0.625, 0.125, 0.3021], ["Si", 0.875, 0.375, 0.3021], ["Si", 0.625, 0.625, 0.3021], ["Si", 0.875, 0.875, 0.3021], ["Si", 0.0, 0.0, 0.259], ["Si", 0.25, 0.25, 0.259], ["Si", 0.0, 0.5, 0.259], ["Si", 0.25, 0.75, 0.259], ["Si", 0.5, 0.0, 0.259], ["Si", 0.75, 0.25, 0.259], ["Si", 0.5, 0.5, 0.259], ["Si", 0.75, 0.75, 0.259], ["Si", 0.125, 0.375, 0.2158], ["Si", 0.375, 0.125, 0.2158], ["Si", 0.125, 0.875, 0.2158], ["Si", 0.375, 0.625, 0.2158], ["Si", 0.625, 0.375, 0.2158], ["Si", 0.875, 0.125, 0.2158], ["Si", 0.625, 0.875, 0.2158], ["Si", 0.875, 0.625, 0.2158], ["Si", 0.0, 0.25, 0.1726], ["Si", 0.25, 0.0, 0.1726], ["Si", 0.0, 0.75, 0.1726], ["Si", 0.25, 0.5, 0.1726], ["Si", 0.5, 0.25, 0.1726], ["Si", 0.75, 0.0, 0.1726], ["Si", 0.5, 0.75, 0.1726], ["Si", 0.75, 0.5, 0.1726], ["Si", 0.125, 0.125, 0.1295], ["Si", 0.375, 0.375, 0.1295], ["Si", 0.125, 0.625, 0.1295], ["Si", 0.375, 0.875, 0.1295], ["Si", 0.625, 0.125, 0.1295], ["Si", 0.875, 0.375, 0.1295], ["Si", 0.625, 0.625, 0.1295], ["Si", 0.875, 0.875, 0.1295], ["Si", 0.0058, 0.9944, 0.085], ["Si", 0.2519, 0.2528, 0.0861], ["Si", 0.9958, 0.5033, 0.0844], ["Si", 0.2479, 0.7567, 0.0845], ["Si", 0.5011, 0.9959, 0.0867], ["Si", 0.7539, 0.251, 0.088], ["Si", 0.4984, 0.4982, 0.0877], ["Si", 0.7567, 0.7476, 0.0846], ["Si", 0.1277, 0.3817, 0.0432], ["Si", 0.3837, 0.1284, 0.044], ["Si", 0.1315, 0.882, 0.0344], ["Si", 0.3757, 0.6253, 0.0456], ["Si", 0.6273, 0.3747, 0.046], ["Si", 0.883, 0.1289, 0.0466], ["Si", 0.6299, 0.8744, 0.0438], ["Si", 0.8783, 0.6278, 0.0351], ["Si", 0.018, 0.2397, 0.0023], ["Si", 0.2424, 0.0469, 0.9955], ["Si", 0.0362, 0.7269, 0.9909], ["Si", 0.2426, 0.5189, 0.0003], ["Si", 0.5351, 0.2273, 0.0017], ["Si", 0.7445, 0.0213, 0.0052], ["Si", 0.5159, 0.731, 0.0037], ["Si", 0.7167, 0.5152, 0.9992], ["O", 0.3979, 0.1919, 0.8274], ["Lu", 0.5449, 0.8684, 0.6072], ["O", 0.3957, 0.3605, 0.882], ["O", 0.2244, 0.2644, 0.6455], ["O", 0.113, 0.7379, 0.7162], ["O", 0.3117, 0.0544, 0.9486], ["O", 0.0073, 0.182, 0.7978], ["Lu", 0.7586, 0.6768, 0.7312], ["Lu", 0.7519, 0.5168, 0.849], ["O", 0.8917, 0.3804, 0.8722], ["Lu", 0.3181, 0.3644, 0.8137], ["Lu", 0.1625, 0.1159, 0.7619], ["Ti", 0.4965, 0.8801, 0.7389], ["O", 0.7489, 0.2992, 0.4727], ["O", 0.1158, 0.6273, 0.4505], ["Lu", 0.8445, 0.0762, 0.6104], ["Lu", 0.5252, 0.4738, 0.9251], ["Ti", 0.6947, 0.0392, 0.858], ["O", 0.8823, 0.8203, 0.7593], ["O", 0.7228, 0.4393, 0.9542], ["Lu", 0.0757, 0.1354, 0.6628], ["O", 0.9545, 0.4727, 0.5629], ["Lu", 0.1216, 0.88, 0.5866], ["O", 0.2081, 0.0354, 0.5409], ["O", 0.959, 0.7713, 0.5558], ["O", 0.6269, 0.1206, 0.4412], ["Lu", 0.6129, 0.1886, 0.5641], ["O", 0.62, 0.6129, 0.4449], ["O", 0.1157, 0.5038, 0.8923], ["O", 0.4711, 0.0252, 0.5773], ["Ti", 0.6926, 0.3855, 0.7394], ["O", 0.6326, 0.8067, 0.7184], ["O", 0.8904, 0.7122, 0.6789], ["Ti", 0.4765, 0.5572, 0.7685], ["O", 0.9654, 0.9295, 0.6262], ["O", 0.6259, 0.2337, 0.7306], ["Lu", 0.0369, 0.0744, 0.8518], ["O", 0.9798, 0.6421, 0.8121], ["Lu", 0.3138, 0.1478, 0.5944], ["O", 0.3104, 0.4548, 0.9598], ["O", 0.6446, 0.1275, 0.9853], ["O", 0.2551, 0.2791, 0.4788], ["Lu", 0.4921, 0.1445, 0.7699], ["Lu", 0.9547, 0.8912, 0.7017], ["O", 0.6538, 0.9021, 0.8986], ["Ti", 0.5299, 0.2446, 0.8613], ["Lu", 0.7961, 0.2769, 0.9207], ["O", 0.472, 0.7017, 0.795], ["O", 0.1378, 0.2376, 0.8824], ["O", 0.1972, 0.2759, 0.5576], ["Lu", 0.3517, 0.4126, 0.5307], ["O", 0.7584, 0.0501, 0.5517], ["O", 0.2163, 0.5192, 0.6544], ["Ti", 0.1426, 0.1751, 0.5142], ["O", 0.9773, 0.5043, 0.6439], ["O", 0.8374, 0.6895, 0.8753], ["O", 0.5081, 0.4254, 0.8009], ["O", 0.3336, 0.8353, 0.7421], ["Lu", 0.0607, 0.6872, 0.8754], ["Lu", 0.5905, 0.7672, 0.8482], ["O", 0.9609, 0.2434, 0.618], ["O", 0.811, 0.3885, 0.7012], ["Lu", 0.827, 0.8878, 0.5181], ["O", 0.4799, 0.283, 0.9578], ["O", 0.4418, 0.2743, 0.5649], ["O", 0.1401, 0.7377, 0.6346], ["O", 0.2125, 0.0055, 0.6312], ["Lu", 0.8265, 0.7538, 0.6148], ["O", 0.2003, 0.532, 0.5588], ["O", 0.9865, 0.1904, 0.5221], ["O", 0.7896, 0.412, 0.7854], ["Lu", 0.3164, 0.6421, 0.6069], ["Ti", 0.0697, 0.6114, 0.6738], ["O", 0.1884, 0.0064, 0.8165], ["O", 0.2072, 0.7105, 0.8305], ["O", 0.496, 0.0262, 0.7097], ["Lu", 0.6392, 0.5643, 0.56], ["O", 0.7163, 0.369, 0.5625], ["Lu", 0.2499, 0.8561, 0.6805], ["O", 0.8712, 0.0707, 0.6878], ["Lu", 0.1069, 0.3994, 0.6039], ["Lu", 0.4706, 0.948, 0.9239], ["O", 0.822, 0.9604, 0.9678], ["Lu", 0.3184, 0.86, 0.815], ["Lu", 0.8725, 0.3444, 0.5189], ["O", 0.9593, 0.9594, 0.4765], ["O", 0.1403, 0.1589, 0.9842], ["Ti", 0.0582, 0.38, 0.8645], ["O", 0.5901, 0.5981, 0.8792], ["O", 0.3158, 0.2464, 0.7528], ["O", 0.4537, 0.798, 0.964], ["O", 0.1426, 0.6217, 0.984], ["O", 0.8369, 0.0922, 0.8829], ["O", 0.6024, 0.6131, 0.9842], ["O", 0.5626, 0.116, 0.8951], ["Lu", 0.1422, 0.6271, 0.7731], ["O", 0.9673, 0.4758, 0.4777], ["O", 0.733, 0.575, 0.6176], ["Lu", 0.2873, 0.273, 0.9323], ["O", 0.1259, 0.1178, 0.449], ["O", 0.645, 0.3592, 0.8817], ["O", 0.6885, 0.1964, 0.6287], ["O", 0.7823, 0.7522, 0.4763], ["O", 0.295, 0.7964, 0.5666], ["O", 0.2609, 0.8001, 0.4753], ["Lu", 0.3513, 0.9128, 0.5178], ["Lu", 0.8476, 0.8628, 0.9116], ["O", 0.9484, 0.2833, 0.96], ["O", 0.0832, 0.2525, 0.7175], ["Ti", 0.8666, 0.7763, 0.8154], ["O", 0.4226, 0.8568, 0.8699], ["O", 0.5017, 0.9535, 0.7907], ["O", 0.4941, 0.959, 0.4777], ["O", 0.072, 0.4986, 0.7248], ["O", 0.4103, 0.7807, 0.6473], ["O", 0.1175, 0.4138, 0.8082], ["O", 0.7442, 0.9076, 0.8266], ["O", 0.7295, 0.6689, 0.8009], ["O", 0.4564, 0.5466, 0.5724], ["O", 0.4605, 0.4642, 0.4786], ["O", 0.3159, 0.5118, 0.7564], ["Lu", 0.2315, 0.3767, 0.7044], ["O", 0.6378, 0.165, 0.821], ["Lu", 0.9706, 0.3528, 0.761], ["O", 0.1222, 0.995, 0.7115], ["Lu", 0.8142, 0.3968, 0.6275], ["Lu", 0.0445, 0.6046, 0.5262], ["O", 0.6045, 0.5334, 0.7285], ["O", 0.7069, 0.9279, 0.6378], ["Lu", 0.6777, 0.0872, 0.6848], ["O", 0.0027, 0.765, 0.9418], ["O", 0.978, 0.8771, 0.8566], ["O", 0.6738, 0.7668, 0.567]]}, "definitions": "The barrier for holes is the channel's valence edge less the insulator's, and that for electrons is the insulator's conduction edge less the channel's. By our own rule, the glass's valence edge passes over one filled level for every 20 anions, which in oxides usually puts it 0.2 to 0.7 eV under the highest, and with nitrogen can put it further. Its conduction edge passes over up to as many empty levels that are spread over fewer than ten atoms.", "run_times": ["r²SCAN and HSE06 on the channel's crystal in our DFT code (8 atoms): 26 s on 16 vCPUs (Intel Xeon).", "melt, quench and vibrations of the glass with PET-MAD, 6 runs (104 atoms): 2,195 to 2,573 s each on 4 vCPUs (AMD EPYC).", "r²SCAN relaxation of the glass in our DFT code, 6 runs (104 atoms): 209 to 984 s each on 16 vCPUs (AMD EPYC, Intel Xeon).", "levels of the glass in our DFT code, once with HSE06 and twice with dielectric-dependent PBE0, 6 runs (104 atoms): 580 to 1,068 s each on 16 vCPUs (AMD EPYC, Intel Xeon).", "melt and quench of the insulator on the channel with PET-MAD, 10 runs (221 atoms): 484 to 1,333 s each on 16 vCPUs (AMD EPYC, Intel Xeon).", "r²SCAN relaxation of the stack in our DFT code, 10 runs (221 atoms): 164 to 284 s each on 16 vCPUs (AMD EPYC)."]}